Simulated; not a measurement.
{"film": "RuSi", "face": "CsCl-type RuSi(110)", "precursor": "RuO4", "co_reactants": ["SiH3N(CH3)2"], "about": "A calculated cycle of thermal atomic layer deposition (ALD), in growth on one face of the film itself, so it says nothing of nucleation on another material. Its values are calculated, and use a measurement only where they say so. The precursor and the process may never have been tried, and volatility wasn't calculated. * marks an adsorbed species, (g) a gas and (s) a solid. Formulas show which atoms are joined, and no multiple bonds.", "caveat": "In rev-vdW-DF2's tests of this slab with Cl, CO and an adatom, a finer k-mesh than the energies' moved an energy of adsorption by up to 0.03 eV (1.5%), a wider cell (where the site was the same) by 0.02 eV (1.1%), and more held layers by 0.04 eV (2.2%), where the percentages are of those energies' mean size. The film is taken to be this form of the crystal, though it may grow in another, or be amorphous.", "conditions": "RuO4 at 10 Pa for 2 s, then SiH3N(CH3)2 at 100 Pa for 10 s, each followed by 5 s in vacuum.", "method": {"slab": "The slab was cut from the crystal at rev-vdW-DF2's lattice (a = 2.931 Å), and is 6.3 Å thick, with its lowest 50% of atoms held and Ru and Si outermost. In rev-vdW-DF2 it had the lowest surface energy of 8 endings of 5 low-index faces that aren't polar, each in its smallest cell, at chemical potentials midway between those of the film's equilibria with its two neighbouring solids.", "dft": "Plane-wave PAW DFT in our DFT code. Each adsorbed fragment and each step was calculated alone on a slab about 11 to 14 Å wide. Learned potentials proposed poses and paths, and rev-vdW-DF2 gave the structures and the adsorbates' harmonic vibrations. r²SCAN+rVV10, optB88-vdW and RPBE are single points on those. optB88-vdW is close kin to rev-vdW-DF2, so their agreement shows little. RPBE has no dispersion, and can leave a molecule unbound on those structures, which acts as a false barrier to its landing, so its kinetics means little for bulky precursors.", "network": "The steps were listed by rule: the loss of each ligand, the scissions of small fragments, chosen transfers of H and of ligands, and the ways to volatile products. A step outside that list may be faster. A metal complex or silane that any of our cycles doses is taken only in the pose in which it lands, even where a step makes it on the face. Some have a form that is lower by 0.2 to about 2 eV, so such a step can be far too slow. A larger ligand breaks down only by the one or two routes that a rough search with the learned potential PET-MAD found easiest, and takes H in one order. That choice matters: for one Ru precursor, adding other cycles' carbon fragments cut the growth 7 to 600 times, and the precursor's own deposition thousands of times.", "rates": "Harmonic transition-state theory, on the adsorbates' own modes less a saddle's lowest, with those under 50 cm⁻¹ raised to that, and ideal gases with their full entropy. There's no tunnelling, and equivalent paths count once. Diffusion and a molecule's landing in its adsorbed state are assumed to have no barrier. An atom joins or leaves a solid, with no barrier, as a bare adatom. On a flat face a lone one usually lies well above the solid, so the last ligand may leave more easily at a real step or island. A metal atom can also do so with one of the face's O, as at a kink, and in a further run with one halogen. Either can give etching, which may or may not be real. Where DFT's layers of a compound film's own elements, or of Al or Zn, gather into islands, atoms also pass straight between those and the solids, which can speed etching as well as growth, though a step's values are a lone adatom's. Other atoms first have to leave theirs.", "simulation": "Our own mean-field rate equations, with 15 sites a nm² and nothing fitted to measurements, ran from the clean face for up to 100 cycles. Residues can go on building up for thousands, so even a growth that isn't marked as still changing may later fall, or stop. By-products never return, one with a metal, Si or B but no C or H leaves no faster than its vapour pressure in that functional allows (where it isn't also a reactant, and the calculated solids and 100 Pa of O2 can make it up; RPBE's is often many powers of ten above the others', and can give false etching), and the face keeps its structure. In a cycle, residues stay on top and block the face, and a solid that their chemical potentials favour is only noted. The precursor was also run by itself, on the steps that all its cycles on this face share, and once more with its metal's carbides, nitrides, oxides and phosphides free to grow and one atomic layer of the film within reach. Any carbon of its own can also become graphite, with no barrier, in a third such run, and in no other. In those three its own O, and its N except on a nitride, are crowded as its other fragments are. No other solid has a surface of its own, so the model can miss the growth of an oxide that ends a real window. The cycles ended sooner only where they repeated exactly, or were very slow to integrate. Any others are marked as still changing if their deposit varied by over 5% plus 0.005 atoms a nm² in the last 30, unless they swing. A swing's mean can depend on the time steps. The metal and each calculated compound of the film's two elements can grow, with no barrier to nucleation or to mixing, though a bare metal atom reaches a compound only through its pure solid, and one atomic layer of the earlier film can react in each cycle, or in the whole of a reactant's run by itself. Many windows rest on that depth. Si or B that nothing takes up stays adsorbed, so its dose limits itself by assumption. Bare foreign adatoms that are under 1e-20 a site name no solid, unless the face also holds islands of them, or bare carbon chains.", "crowding": "A fragment's binding weakens as in DFT's layers of it, or of one with the same two or more atoms other than H, and steeply beyond the densest, which a small cell can make too sharp for a large ligand. Any other, and NH3, is raised by the layer's spreading pressure times its van der Waals footprint, and if it's volatile by at most its binding. Any attraction in DFT's layers is left out, unless single atoms gather into islands. A gas with a calculated vapour pressure counts as volatile above 1e-4 Pa, a sharp switch that can itself start or stop the growth. Only this cycle's own layers lend their curves, so another cycle on this face may crowd the same fragment differently. A molecule that may lie on top of the layer takes almost no room, so one that evaporates slowly can pile up past a layer. A metal complex's saddle is raised as its reactants are, and any other by the mean of its two sides. There are no hydrogen bonds between unlike species, so NH3 and H2O are hindered too much. In 5678 of our rev-vdW-DF2 calculations of a fragment or a saddle in a layer of another, made after this rule was chosen, the mean rise was 0.52 eV, and 0.80 eV by this rule, whose mean error was 0.50 eV (77% of the rises' mean size). 40% of those layers were of O, CO, Cl or F, and 75% on pure metals. A full layer can jam, since a step's products need their whole size in it, which can give a false lack of growth. Growth can be very sensitive to those sizes: making one residue 7% smaller cut one cycle's a hundredfold, and giving fragments that differ only in H their own sizes, in place of one, moved some onsets by over 200 K, in several functionals alike. The model also assumes that H crowds only H, that bare metal atoms crowd only each other, that a co-reactant's own O, N, halogen, Si, B, Al or Zn species crowd only each other (but for O beside a halide or oxide precursor), and that all the rest crowd each other. In DFT's layers those groups do crowd each other. The assumption stands in for a real layer's defects and for reactions on top of it, so the groups' amounts can add up to more than a real face holds. One further run has a single group. Where a layer was calculated in two cells, and its lone fragment binds more strongly in the wider one than in the narrower, that gain is left out, as is any smaller repulsion."}, "checks_against_measurements": ["This model missed our pass mark against published processes (70% of each outcome right, and temperatures within 50 K, better than guessing their median and 75% in order). So did an earlier version, whose cases guided its changes. It ran at its own doses, on flat faces, and is fitted to no case, but wasn't built blind to any. Growth counted, self-limited or not, at any temperature that the paper tried, unless one foreign solid stayed favoured. The figures are rev-vdW-DF2's. Its new cases are too few for a pass. Of 6 processes that grew the metal, it grew it in 3, but all of those are just old cases with one more dose. In 6 that grew an oxide or a nitride, it grew no metal, but nothing else either. For 7 precursors, its temperatures of decomposition were a mean 219 K from the published ones (42% of the absolute temperature; +162 K with its sign), or 120 K (23%; +40 K) if their carbon can become graphite, against 85 K for guessing their median. Many of the published ones are only upper bounds, and one is disputed. On the old cases, which are no test of the changes, it grew the metal in 19 of the 24 that did (RPBE in 4, and rev-vdW-DF2 in 2 if every adsorbate crowds every other), and wrongly in 3 of the 11 that didn't. It was off by 78 K (16%; +58 K) in 18 lowest reported temperatures of growth, against 47 K for guessing, and by 267 K (50%; +255 K) in 8 of decomposition, or 126 K (24%; +37 K) with graphite, against 86 K. Temperatures outside 50 to 650 °C count as those ends, and without graphite 9 of the 15 precursors didn't decompose below 650 °C. Most of the processes that grew the metal burn the ligands of Ru, Rh or Ir, and none confirms the model's growth from a chloride, or of a silicide or an aluminide.", "Against the tabulated enthalpies of 26 whole reactions of 12 precursors (halides, carbonyls and RuO₄), for each molecule of precursor, the mean absolute error was 1.57 eV (47% of the mean size) in rev-vdW-DF2, 1.59 (47%) in r²SCAN+rVV10, 1.94 (57%) in optB88-vdW and 1.76 (52%) in RPBE. Every one was too far uphill in every method, so the methods' spread doesn't show this error. VASP repeated three of them in all but RPBE, and was a further 0.05 to 0.36 eV uphill (2% to 13% of the error). In rev-vdW-DF2, 93 differences between them of over 0.3 eV (5.1 on average) were 15% off, and 95% had the right sign. So rev-vdW-DF2 missed our pass mark (0.5 eV and 15%). For 3 that burn two precursors' ligands, the mean absolute error was 5.53 eV (8.9% of the mean size) in rev-vdW-DF2, 4.46 (7.1%) in r²SCAN+rVV10, 5.67 (9.1%) in optB88-vdW and 4.88 (7.8%) in RPBE. So rev-vdW-DF2 missed our pass mark (the same).", "Against 15 barriers of small molecules on Ru, Rh, Ir and NiAl, derived from measurements (three are those of functionals that match molecular beams, one of them RPBE), the mean absolute error was 0.41 eV (46% of the mean size) in rev-vdW-DF2, 0.50 (55%) in r²SCAN+rVV10, 0.35 (39%) in optB88-vdW and 0.16 (18%) in RPBE. On average rev-vdW-DF2 put the 7 from the gas 0.56 eV (77%) too low, the 5 splittings on the surface 0.29 eV (31%) too low and the 3 recombinations 0.28 eV (22%) too high. In rev-vdW-DF2, 29 differences between them of over 0.2 eV (0.87 on average) were 58% off, and 86% had the right sign. So rev-vdW-DF2 missed our pass mark (0.2 eV and 25%, with differences under 50% off and 85% right in sign). RPBE met it. Trends between faces are barely tested. No measured case had a halogen, a precursor or a large ligand, or was on Mo or a silicide.", "Against 9 binding energies of H, O and small molecules on Ru, Rh and Ir, derived from measurements, the mean absolute error was 0.33 eV (29% of the mean size) in rev-vdW-DF2, 0.49 (43%) in r²SCAN+rVV10, 0.33 (29%) in optB88-vdW and 0.29 (25%) in RPBE. In rev-vdW-DF2, all of them were too strong. RPBE's error is mostly that of NH₃ and two alkanes, which it binds too weakly or not at all. In rev-vdW-DF2, 7 differences between them of over 0.2 eV (0.61 on average) were 25% off, and 100% had the right sign. So rev-vdW-DF2 missed our pass mark (0.2 eV and 25%, with differences under 50% off and 85% right in sign). Trends between faces are barely tested. No measured case had a halogen, a precursor or a large ligand, or was on Mo or a compound."], "this_network": {"fragments": 78, "steps": {"with a saddle": 123, "with no saddle on their lowest proposed path": 2, "with an estimated top": 1, "left out for want of a value": 4}, "layers": 20, "species_left_out_for_want_of_a_value": ["RuO3*"], "left_out": ["RuO3(OH)* → RuO3* + OH*", "RuO3(OH)* + H* → RuO3* + H2O*", "RuO3* → RuO2* + O*", "RuO4* → RuO3* + O*"]}, "how_steps_are_given": "Each functional's list is the reaction energy and the barrier (electronic, in eV), and log10 of the rate constant per second at 200, 300 and 400 °C. All are for the bare face, and count from reactants that lie apart, so crowding changes them. A rate is the constant times each reactant's coverage, and a landing's is for one site at its dose's pressure. The bonds and the prefactor are rev-vdW-DF2's, and the prefactor goes with the electronic barrier at 300 °C. The lists of fastest steps rank only scissions, chosen transfers and desorption, and not additions or most other reverse steps, which may be faster.", "cycle": {"no_result": "The steps that have a value don't close into a cycle that gives only the film and gases."}, "competing_reactions": {"fastest_steps_of_each_reactant_and_ligand": {"RuO4*": [{"step": "RuO4* → RuO4(g)", "rev-vdW-DF2": [4.74, 4.74, -32.5, -23.8, -17.7], "r²SCAN+rVV10": [5.44, 5.44, -39.9, -29.9, -22.9], "optB88-vdW": [5.25, 5.25, -37.9, -28.3, -21.6], "RPBE": [3.15, 3.15, -15.5, -9.8, -5.8], "log10_prefactor": 17.9}], "SiH3N(CH3)2*": [{"step": "SiH3N(CH3)2* → SiH2N(CH3)2* + H*, with no saddle by assumption", "note": "Many starts of SiH3N(CH3)2* fell apart as they relaxed on the learned potential PET-MAD, so the simulation lets it split and rejoin with no saddle, beside any path that has one. DFT didn't test that.", "reaction_energy_eV": {"rev-vdW-DF2": -0.07, "r²SCAN+rVV10": -0.03, "optB88-vdW": -0.1, "RPBE": -0.06}}, {"step": "SiH3N(CH3)2* → SiH2N(CH3)2* + H*", "rev-vdW-DF2": [-0.07, 0.13, 12.0, 12.2, 12.3], "r²SCAN+rVV10": [-0.03, 0.17, 11.6, 11.9, 12.1], "optB88-vdW": [-0.1, 0.11, 12.3, 12.4, 12.5], "RPBE": [-0.06, 0.16, 11.8, 12.0, 12.1], "bonds_at_the_saddle": "Si–H 2.74 Å", "log10_prefactor": 13.4}, {"step": "SiH3N(CH3)2* → N(CH3)2* + SiH3*", "rev-vdW-DF2": [0.64, 1.11, 2.0, 4.0, 5.4], "r²SCAN+rVV10": [0.72, 1.15, 1.6, 3.6, 5.1], "optB88-vdW": [0.55, 1.02, 2.9, 4.8, 6.0], "RPBE": [0.62, 1.11, 2.0, 4.0, 5.4], "bonds_at_the_saddle": "N–Si 3.60 Å", "log10_prefactor": 13.7}, {"step": "SiH3N(CH3)2* → SiH3N(CH3)2(g)", "rev-vdW-DF2": [2.11, 2.11, -3.1, 0.7, 3.4], "r²SCAN+rVV10": [2.32, 2.32, -5.4, -1.2, 1.8], "optB88-vdW": [1.94, 1.94, -1.3, 2.2, 4.6], "RPBE": [0.89, 0.89, 10.0, 11.5, 12.5], "log10_prefactor": 19.3}]}, "by_thermodynamics": {"about": "Each reactant's most favourable overall reaction by itself or with the film, whatever its rate, among the calculated solids and this network's gases, by rev-vdW-DF2's free energy at 300 °C.", "RuO4": {"reaction": "2 RuSi(s) + RuO4(g) → 2 SiO2(s) + 3 Ru(s)", "electronic energy, and free energy at 200, 300 and 400 °C with each gas at 1 bar, in eV": {"rev-vdW-DF2": [-11.73, -10.51, -10.29, -10.06], "r²SCAN+rVV10": [-12.92, -11.7, -11.47, -11.25], "optB88-vdW": [-12.42, -11.2, -10.97, -10.75], "RPBE": [-9.77, -8.55, -8.32, -8.1]}, "agreement": "The functionals agree on the sign at 300 °C, where they differ by up to 3.15 eV, or 31% of its mean size."}, "SiH3N(CH3)2": {"reaction": "1/2 RuSi(s) + SiH3N(CH3)2(g) → 1/4 Ru2Si3(s) + 1/4 Si3N4(s) + 1/2 H2(g) + 2 CH4(g)", "electronic energy, and free energy at 200, 300 and 400 °C with each gas at 1 bar, in eV": {"rev-vdW-DF2": [-3.24, -3.9, -4.04, -4.17], "r²SCAN+rVV10": [-3.5, -4.17, -4.3, -4.44], "optB88-vdW": [-3.28, -3.95, -4.08, -4.22], "RPBE": [-3.0, -3.67, -3.81, -3.94]}, "agreement": "The functionals agree on the sign at 300 °C, where they differ by up to 0.49 eV, or 12% of its mean size."}}, "decomposition_in_the_gas": {"method": "Single points in Gaussian bases in our DFT code, on PBE0-D3(BJ) structures, for the single steps that a search with the learned potential OrbMol-v2 found likeliest. Saddles have transition-state theory's rates, and bonds that break without one a ceiling, from rejoining at every collision. The rates are for 10 Pa of the vapour in 100 Pa of N2, and are forward ones alone, so less is lost where the products rejoin. Surfaces, chains and routes of several steps aren't counted, and can be far faster. Against 5 measured rates of silanes' and aluminium alkyls' eliminations at high pressure, the rates were off by a mean factor of 18.1 in ωB97M-V, 19.8 in PBE0-D3(BJ) and 86.0 in r²SCAN-D4. As free-energy barriers, in ωB97M-V, 8 differences between them of over 0.2 eV (0.68 on average) were 29% off, and 100% had the right sign. So ωB97M-V missed our pass mark (tenfold, with differences under 50% off and 85% right in sign). No transition metal's rate was checked, nor the slowing at low pressure. These rates aren't in the simulation.", "RuO4": {"fastest_at_400_°C": "RuO4 → RuO3 + O", "doubts": ["Some of these results are doubtful; see the notes after them."], "log10 of a ceiling on the calculated channels' forward rate per second at 200, 300 and 400 °C": {"ωB97M-V": [-20.2, -14.3, -10.3], "PBE0-D3(BJ)": [-25.2, -18.4, -13.7], "r²SCAN-D4": [-33.4, -25.1, -19.3], "ωB97M(2)": [-27.5, -20.3, -15.3], "CCSD(T)": [-25.0, -18.2, -13.6]}, "notes_on_the_results": {"doubts": ["The total lacks RuO4 → RuO2 + O2, which has no rate but may be faster."]}}, "SiH3N(CH3)2": {"fastest_at_400_°C": "SiH3N(CH3)2 → SiHN(CH3)2 + H2", "log10 of the calculated channels' forward rate per second at 200, 300 and 400 °C": {"ωB97M-V": [-14.8, -9.8, -6.3], "PBE0-D3(BJ)": [-13.4, -8.7, -5.3], "r²SCAN-D4": [-12.9, -8.3, -4.9], "ωB97M(2)": [-15.8, -10.6, -7.0], "CCSD(T)": [-15.0, -10.0, -6.5]}}}}, "simulated_growth": {"no_result": "Whether it grows is unknown, since a step or a species that a cycle may need has no value."}}